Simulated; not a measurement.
{"property": "capture of carriers at a defect's level", "host": "monoclinic HfO₂", "formula": "HfO2", "space_group": "P2_1/c", "defect": "Sc on a site of Hf next to Ti on a site of Hf", "symbol": "Sc_Hf–Ti_Hf", "level": "(+2/+1)", "series": ["Capture at the levels of Sc_Hf–Ti_Hf in monoclinic HfO₂", "Capture at the (+2/+1) level of Sc_Hf in monoclinic HfO₂, alone and with a neighbouring defect", "Capture at the (+2/+1) level of Ti_Hf in monoclinic HfO₂, alone and with a neighbouring defect"], "method": "Every value is calculated by DFT, and not measured, in our plane-wave PAW DFT code. Each is under its method's name: the screened hybrid HSE06; DD-r²SCAN, which is r²SCAN with a share of 1/ε∞ = 0.22 of unscreened exact exchange; the middle-range hybrid HISS; or plain r²SCAN, whose gap is too narrow. The cell has 144 sites, on r²SCAN's lattice, with one mean-value k-point and smooth cutoffs centred on 510 eV (HSE06 and HISS) and 540 eV (DD-r²SCAN and r²SCAN). Each charge's start came from a search of many sites, shapes and spins in r²SCAN and HSE06, on an earlier build. HSE06 relaxed those starts. To find two states that a downhill path joins, one charge's structure is then given the other charge and relaxed. Each method relaxed both states at those spins, and followed each along the line through the minima, with closed shells kept unpolarised. Lower electronic states were searched for at both minima's structures, and not at the other points. The points take a looser SCF tolerance than the default, which moved a test's energy by under 0.2 meV. Where the carrier leaves its orbital on the defect, the difference of the two curves is extended as a straight line. Levels have Kumagai and Oba's correction (Phys. Rev. B 89, 195205), and count from that method's own band edges. The ions beyond the cell are added, as a second vibration that a point charge displaces, to the relaxation energies, Huang–Rhys factors, light, barriers and cross-sections. Cross-sections follow Alkauskas, Yan and Van de Walle (Phys. Rev. B 90, 075202), on each method's anharmonic curves. All take HSE06's electron–phonon coupling with the bands within 26 meV of the edge, uncorrected for the cell's charge, and a point charge's Sommerfeld factor at HSE06's harmonic mean mass. That analysis is by our own code. There is no spin–orbit coupling, dispersion term, vibrational entropy or narrowing of the gap by vibrations.", "lab_check": {"result": "This kind missed most of the marks that were set before it was compared with measurements. Only its levels passed. The figures are HSE06's, mostly for Si, Ge and GaN, and no gate oxide or silicon nitride was checked.", "levels": "Passed in HSE06 and DD-r²SCAN, and missed in the other two. 55 of 57 were found, and missed by 0.13 eV on average (10% of the gap), and by up to 0.67. DD-r²SCAN's missed by 0.13, HISS's by 0.18 and r²SCAN's by 0.28. Differences within a host missed by 0.14 eV, which is 90% of their mean size, though those over 0.2 eV had the right sign in 93% of pairs. The only three in oxides (Ga₂O₃ and ZnO) were all about 0.4 eV too shallow (34 to 71% of their depth). HSE06's gaps of GaN and AlN are 8% too narrow, and the other hybrids' 5 to 16% too wide. Oxides' gaps may be further off.", "relaxation_energies": "Missed. 20 were too large by 0.17 eV on average (53% of the measured mean), as an offset and not a factor, and the other hybrids' were larger still. In GaN about 0.07 eV of that comes from how the measured ones are defined. Changes within a host were good to 28%, and those over 0.1 eV had the right sign in 96% of pairs. Ten phonon energies were 37% too low, largely as they leave out the ions beyond the cell.", "light": "Missed. All 16 energies were too low, by 0.45 eV on average (17%; DD-r²SCAN's missed by 12% and HISS's by 11%) and by up to 1.3 in ZnO, though changes over 0.2 eV within a host all had the right sign. Ten widths in GaN were within 11% on average, but their order was unreliable.", "cross_sections": "Missed badly. 30 of 44 got a value. The 16 that release under three times their relaxation energy were off by a median factor of 10, and by up to 10⁵. The other 14 were off by a median factor of about 6,000, and by up to 10¹⁰ or more, nearly all too low, as were all 7 at attractive centres.", "barriers": "Missed. The cross-sections' own had a value for only 11, which missed by 0.02 eV on average, or as much as their size. Of the 16 classical barriers on the curves, 8 were under 0.1 eV, and the rest were 0.12 to 2.3 eV. So a high barrier or a small cross-section here doesn't show that the real capture is slow."}, "known_error": "A random sample, of 69 levels of 25 defects, was repeated in HSE06 in a cell about twice as large, at one k-point. In gaps over 2 eV the levels moved by 0.3% of the gap on average, the relaxation energies by 1.5% of their mean and the barriers by 5% of theirs. In narrower gaps those were 1.3%, 7% and 27%, the last mostly in a few cases. Cross-sections typically moved under twofold, but at worst by over 10⁵ (in Ge). By the later, fuller set of those repeats, about one in nine distances between the minima, and one in seven Huang–Rhys factors, moved by 10% or more. Searching 26 crossings in all coordinates changed their barriers by about 20% of their mean, and lowered 5 by over 0.1 eV. In a small cell, VASP's HSE06 repeated 172 sums of the two relaxation energies to 0.3% of their mean in the wider gaps, and to 0.5% in the narrower. In one more it ended in another electronic state, and was 55% higher. A barrier that rests on an extended curve is rough. Searching 61 defects again, with three times the random moves, found a lower state at 7 of their 183 stable charges (4%).", "definitions": "Q is the mass-weighted distance along the straight line from the higher charge's minimum (x = 0) to the lower's (x = 1). A charge's relaxation energy is its energy at the other's structure above its own minimum. Its phonon energy is from the cell's curvature along Q about that minimum, and its Huang–Rhys factor counts the phonons in its relaxation. A barrier on the curves is the least classical energy at which the two states meet, with the carrier at its band's edge. Tunnelling or a crossing off the line can make a real activation energy far lower, and a repulsive centre's field adds to it. Marcus's is (released − λ)²/4λ, for the mean relaxation energy λ, where the two are within twofold. A capture is inverted if it releases more than the final charge's relaxation energy. Light's energies are vertical ones, between the level and that band's edge. They're given where they lie in the gap and both charges keep the carrier on the defect, and don't show that it glows. A width is at half height, for a Gaussian. It takes one vibration along the line for all those in the cell, and so is narrower than they would give wherever soft and stiff ones both take part. A cross-section is for direct capture by many phonons alone, into one final structure, and is the coefficient over √(3kT/m), with the density-of-states mass. It leaves out capture through excited or hydrogen-like states, other vibrations, Auger capture and light, so a real one can be far larger. The carrier is taken to be in its band, though many oxides trap holes by themselves. A host's atom between the sites, with an empty site beside it, has sometimes just swung aside by about 1 Å, with its bonds whole. A small v is a vacancy.", "notes_with_values_in_HSE06_unless_they_name_another_method": ["In this host HSE06 traps a hole with no defect, about 0.11 eV from its band's edge. So a defect binds one only by as much as its level is deeper than that.", "Some of these results are doubtful; see the notes after them."], "band_gap_eV": {"HSE06": 5.72, "DD-r²SCAN": 6.58, "HISS": 6.58, "r²SCAN": 4.59}, "level_above_valence_band_eV": {"HSE06": 0.25, "DD-r²SCAN": 0.79, "HISS": 0.76}, "distance_between_the_minima_u½Å": {"HSE06": 3.13, "DD-r²SCAN": 4.86, "HISS": 3.34}, "longest_move_of_an_atom_Å": {"HSE06": 0.18, "DD-r²SCAN": 0.19, "HISS": 0.19}, "part_of_each_relaxation_energy_from_ions_beyond_the_cell_eV": 0.28, "states": [{"charge": 2, "net_spin_μB": 3, "structure_in_HSE06": "One Sc lies on a 7-fold site of Hf, with 7 O at 2.09 to 2.25 Å. One Ti lies on a 7-fold site of Hf, with 7 O at 1.89 to 2.09 Å. Those two atoms are 4.10 Å apart.", "relaxation_is_a_rough_one_from_an_extended_curve_in": "HSE06, DD-r²SCAN and HISS", "relaxation_energy_eV": {"HSE06": 1.12, "DD-r²SCAN": 1.26, "HISS": 1.41}, "phonon_energy_meV": {"HSE06": 27, "DD-r²SCAN": 24, "HISS": 29}, "Huang_Rhys_factor": {"HSE06": 34.0, "DD-r²SCAN": 44.0, "HISS": 42.0}}, {"charge": 1, "net_spin_μB": 2, "structure_in_HSE06": "One Sc lies on a 7-fold site of Hf, with 7 O at 2.05 to 2.27 Å. One Ti lies on a 7-fold site of Hf, with 7 O at 1.89 to 2.10 Å. Those two atoms are 4.11 Å apart.", "relaxation_energy_eV": {"HSE06": 1.32, "DD-r²SCAN": 1.38, "HISS": 1.52}, "phonon_energy_meV": {"HSE06": 31, "DD-r²SCAN": 25, "HISS": 32}, "Huang_Rhys_factor": {"HSE06": 37.0, "DD-r²SCAN": 47.0, "HISS": 43.0}}], "electron_capture": {"reaction": "Sc_Hf–Ti_Hf(+2) + e⁻ → Sc_Hf–Ti_Hf(+1)", "centre": "attractive", "energy_released_eV": {"HSE06": 5.47, "DD-r²SCAN": 5.79, "HISS": 5.82}, "barrier_rests_on_an_extended_curve_in": "HSE06, DD-r²SCAN and HISS", "barrier_on_the_curves_eV": {"HSE06": "over 2.5", "DD-r²SCAN": "over 2.5", "HISS": "over 2.5"}, "Marcus's_barrier_eV": {"HSE06": "over 2.5", "DD-r²SCAN": "over 2.5", "HISS": "over 2.5"}, "emitted_light_eV": {"HSE06": 4.15, "DD-r²SCAN": 4.4, "HISS": 4.29}, "its_width_at_0_K_eV": {"HSE06": 0.54, "DD-r²SCAN": 0.47, "HISS": 0.58}, "doubts_on_the_cross_section": "In HSE06 the capture releases over three times its relaxation energy, where one vibration gives far too little, and other routes usually take over. An attractive centre often captures much faster through its hydrogen-like states.", "direct_multiphonon_cross_section_at_300_K_cm²": {"HSE06": "under 1e-24", "DD-r²SCAN": "under 1e-24"}, "in_HSE06": {"coupling_eV_per_u½Å": 0.006, "coupling_taken_at": "Sc_Hf–Ti_Hf(+2)", "Sommerfeld_factor_at_300_K": 21.0}}, "hole_capture": {"reaction": "Sc_Hf–Ti_Hf(+1) + h⁺ → Sc_Hf–Ti_Hf(+2)", "centre": "repulsive", "energy_released_eV": {"HSE06": 0.25, "DD-r²SCAN": 0.79, "HISS": 0.76}, "barrier_rests_on_an_extended_curve_in": "HSE06, DD-r²SCAN and HISS", "barrier_on_the_curves_eV": {"DD-r²SCAN": 0.07, "HISS": 0.08}, "Marcus's_barrier_eV": {"HSE06": 0.19, "DD-r²SCAN": 0.05, "HISS": 0.08}, "absorbed_light_that_frees_the_carrier_eV": {"HSE06": 1.57, "DD-r²SCAN": 2.18, "HISS": 2.28}, "direct_multiphonon_cross_section_at_300_K_cm²": {"HSE06": 7.4e-20, "DD-r²SCAN": 2e-17}, "its_range_among_the_hybrids_in_decades": 2.4, "in_HSE06": {"coupling_eV_per_u½Å": 0.04, "coupling_taken_at": "Sc_Hf–Ti_Hf(+2)", "Sommerfeld_factor_at_300_K": 0.0014, "coefficient_at_300_K_cm³_per_s": 4.9e-13, "cross_section_cm²": {"150 K": 2.8e-22, "450 K": 9.5e-19}, "its_activation_energy_near_300_K_eV": 0.18}}, "agreement_between_methods": {"the_level_lies": {"in the gap's lower half": "HSE06, DD-r²SCAN and HISS"}, "the_lower_barrier_on_the_curves_is": {"the hole's": "HSE06, DD-r²SCAN and HISS"}, "the_electron's_capture_is": {"inverted": "HSE06, DD-r²SCAN and HISS"}, "the_hole's_capture_is": {"not inverted": "HSE06, DD-r²SCAN and HISS"}, "range_of_λ_among_the_hybrids_as_percent_of_its_mean": 18}, "atoms_in_HSE06": {"orbital_that_takes_the_carrier": "By Löwdin's projections at x = 0.5 and one k-point, which can make like atoms differ, it has 57% on O12 (mostly p), 9% on O9 (mostly p) and 9% on O13 (mostly p), and 5% on the half of the atoms that is furthest from the defect.", "bonds_and_near_distances_that_change_most_Å_from_+2_to_+1": ["O6–O12 3.55 → 3.71", "Hf1–O12 2.248 → 2.104", "Hf2–O12 2.158 → 2.025", "O12–Sc1 2.182 → 2.051", "O11–Sc1 2.141 → 2.265", "O1–O12 2.90 → 3.01", "Hf2–O16 2.086 → 2.182", "Hf2–O15 2.197 → 2.291"], "columns": "atom | place at x = 0, in Å from the defect's middle | move to x = 1, in Å | moments at x = 0 and 1, in μB | Bader charges likewise", "nearest_atoms": ["Sc1 | -1.61 1.25 0.21 | 0.08 0.11 -0.03 | 0.01 0.00 | 2.19 2.19", "Ti1 | 1.61 -1.25 -0.21 | 0.01 0.00 0.00 | -0.04 -0.04 | 2.43 2.42", "O1 | 0.21 -0.06 0.24 | 0.02 0.02 -0.02 | 0.61 0.63 | -0.93 -0.92", "O2 | 2.95 -0.14 -1.16 | 0.01 -0.01 0.00 | 0.00 0.00 | -1.35 -1.35", "O3 | 2.08 -2.63 1.13 | 0.00 -0.01 0.00 | 0.00 0.00 | -1.35 -1.35", "O4 | 2.46 -2.72 -1.41 | 0.00 -0.01 0.00 | 0.01 0.01 | -1.37 -1.37", "O5 | -0.14 -2.33 -0.47 | 0.01 0.01 0.00 | 0.74 0.73 | -0.84 -0.85", "O6 | 0.62 -0.50 -1.90 | 0.01 0.00 -0.01 | 0.46 0.44 | -1.04 -1.06", "O7 | 2.48 -0.18 1.36 | 0.00 -0.01 0.00 | 0.01 0.01 | -1.37 -1.37", "O8 | -2.19 -0.17 -1.21 | 0.02 0.03 -0.01 | 0.00 0.00 | -1.40 -1.40", "O9 | -0.66 2.03 1.92 | -0.04 -0.07 0.11 | 0.08 0.01 | -1.33 -1.35", "O10 | -3.07 2.46 1.20 | 0.01 0.02 0.00 | 0.00 0.00 | -1.40 -1.40", "O11 | -2.60 -0.21 1.42 | 0.01 0.00 0.00 | 0.00 0.00 | -1.40 -1.40", "O12 | -0.17 2.69 -0.57 | -0.12 0.13 0.04 | 0.75 0.00 | -0.86 -1.35", "Hf1 | -1.10 3.56 -2.43 | 0.04 -0.06 0.06 | 0.00 0.00 | 2.78 2.77", "O13 | 0.13 2.04 -3.04 | 0.01 -0.01 -0.10 | 0.09 0.00 | -1.31 -1.35", "Hf2 | 1.51 3.99 -0.22 | -0.13 -0.06 -0.01 | 0.01 0.00 | 2.77 2.77", "O14 | 0.21 5.36 0.52 | 0.03 0.09 -0.01 | 0.02 0.00 | -1.35 -1.36", "O15 | 2.56 5.01 1.42 | -0.01 -0.01 0.01 | 0.00 0.00 | -1.41 -1.41", "O16 | 3.00 5.09 -1.19 | -0.03 -0.02 0.00 | 0.00 0.00 | -1.40 -1.41"]}, "curves_in_HSE06": {"columns": "x | Q in u½Å | the cell's energy in eV above its own minimum, of Sc_Hf–Ti_Hf(+2) | of Sc_Hf–Ti_Hf(+1). Brackets mark a point that the curve leaves out, as one charge's electrons are changing their state there or before it, and a dash one that wasn't obtained.", "points": ["-1.68 | -5.26 | 2.586 | –", "-1.23 | -3.86 | 1.398 | –", "-0.81 | -2.53 | 0.603 | –", "-0.41 | -1.27 | 0.151 | (1.344)", "0.00 | 0.00 | 0.000 | 1.037", "0.25 | 0.78 | 0.053 | 0.599", "0.50 | 1.56 | 0.202 | 0.271", "0.75 | 2.35 | (0.398) | 0.069", "1.00 | 3.13 | (0.475) | 0.000", "1.36 | 4.25 | (0.606) | 0.145", "1.73 | 5.40 | (1.038) | 0.606", "2.10 | 6.56 | (1.805) | 1.405", "2.48 | 7.77 | (2.968) | 2.603"]}, "host_crystal": {"primitive_cell_Å": ["5.1136 0.0000 -0.0068", "0.0000 5.1816 0.0000", "-0.8647 0.0000 5.2237"], "supercell_matrix": [[-1, 2, -1], [1, 2, 1], [2, -1, -1]], "nearest_image_Å": 12.4, "means_over_directions_in_r²SCAN": {"optical_permittivity": 4.55, "static_permittivity": 17.6, "mean_longitudinal_optical_phonon_meV": 83}, "masses_of_one_band_and_valley_in_HSE06": {"electron": {"density_of_states": 1.6, "harmonic_mean": 1.3}, "hole": {"density_of_states": 3.1, "harmonic_mean": 2.7}}}, "notes_on_the_results": {"notes_with_values_in_HSE06_unless_they_name_another_method": ["The search for starts, in HSE06 or r²SCAN, met a state well under its own lowest Sc_Hf–Ti_Hf(+2), at this charge or another, in which the host had rearranged further or another defect had formed. That state wasn't taken as a start.", "This Sc_Hf–Ti_Hf(+1) lies 0.05 eV above the lowest that was found at that charge. The level between the two charges' lowest states is at 0.20 eV from the valence band's edge.", "The search for starts, in HSE06 or r²SCAN, met a state well under its own lowest Sc_Hf–Ti_Hf(+1), at this charge or another, in which the host had rearranged further or another defect had formed. That state wasn't taken as a start.", "At the other charge's structure Sc_Hf–Ti_Hf(+1) has a lower electronic state than the one whose values are given: by 0.08 eV in HISS (net spin 2 μB).", "In HISS an atom ended over 0.25 Å from its start, so the values are for another structure than HSE06's.", "In r²SCAN a carrier spread over the cell on relaxing, so there are no values.", "With no defect, this host traps two holes in HSE06 as an O–O bond, and this level is little deeper than that, if at all. "]}, "run_times": ["HSE06 relaxation and search for lower electronic states in our DFT code, 3 runs (144 atoms): 46 to 54 s each on one H100.", "HSE06 in our DFT code: both charges' relaxations, the points of both curves, and the searches for lower electronic states (144 atoms): 312 s on one H100.", "HSE06 relaxation of the perfect supercell, and band edges in the primitive cell, in our DFT code (144 atoms): 19 s on one H200.", "HSE06 electron–phonon couplings with the band edges in our DFT code (144 atoms): 131 s on one H100.", "DD-r²SCAN in our DFT code: both charges' relaxations, the points of both curves, and the searches for lower electronic states (144 atoms): 516 s on one H100.", "DD-r²SCAN relaxation of the perfect supercell, and band edges in the primitive cell, in our DFT code (144 atoms): 17 s on one H200.", "HISS in our DFT code: both charges' relaxations, the points of both curves, and the searches for lower electronic states (144 atoms): 582 s on one H100.", "HISS relaxation of the perfect supercell, and band edges in the primitive cell, in our DFT code (144 atoms): 49 s on one H200.", "r²SCAN in our DFT code: both charges' relaxations, the points of both curves, and the searches for lower electronic states (144 atoms): 2,451 s on 32 vCPUs (Intel Xeon 6975P-C).", "r²SCAN relaxation of the perfect supercell, and band edges in the primitive cell, in our DFT code (144 atoms): 20 s on 32 vCPUs (AMD EPYC)."]}